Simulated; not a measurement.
{"formula": "BaPt3Ga4", "space_group": "P4/mmm", "property": "optical response and colour of a metal", "method": {"name": "r²SCAN", "program": "dft", "known_error": "In our tests on 21 metals, its reflectance near 633 nm missed the measured one by 4 percentage points in the median, but by 19 to 28 in copper, TiN and AuAl₂, and in an earlier test by 38 in VN."}, "notes": ["The spectrum is that of independent particles, without local fields or spin–orbit coupling. The free electrons' damping isn't calculated, but taken as 0.1 eV. The transitions between bands are smeared by 0.1 eV, and their lifetimes, which would smooth peaks and dips, are left out.", "A reflectance is a flat surface's at normal incidence, and the colour is that of its mirror reflection in daylight. They and ε are means over polarisations. The film is free-standing and has that mean ε, and the sunlight is AM1.5G. The sphere is far smaller than the wavelength, and a value for a range is a mean over photon energy. The dip is the lowest clear local minimum from 390 to 750 nm, and its place is only rough.", "The lowest plasmon is taken as the first energy at which ε₁ rises through zero with an ε₂ under 2, or under 5 if that zero is sharp. The strongest peak of energy loss can lie far higher. Over 8 eV ε₁ often grazes zero, so the plasmon can be many eV wide, and another zero could have counted. Its energy hasn't been tested against measurement."], "values": {"unscreened_plasma_energy_of_free_electrons_eV": 5.32, "least_unscreened_plasma_energy_over_polarisations_eV": 3.61, "polarisation_of_plasmon_and_onset": "across c", "lowest_plasmon_eV": 12.64, "interband_onset_eV": null, "reflectance_percent": {"450 nm": 52, "550 nm": 62, "633 nm": 62, "650 nm": 65}, "permittivity_at_633_nm": {"ε1": -7.6, "ε2": 15}, "dip_in_reflectance": {"wavelength_nm": 600, "reflectance_percent": 58}, "interband_ε2": {"0.5 eV": 72, "0.75 eV": 48, "1 eV": 29, "1.25 eV": 28, "1.5 eV": 21, "2 eV": 14, "3 eV": 8.9, "5 eV": 6.3}, "plasmonic_quality_−ε1/ε2_at_633_nm": 0.52, "colour_CIELAB": {"L*": 82, "a*": -4, "b*": 7, "C*": 8}, "sunlight_absorbed_by_an_opaque_piece_percent": 33, "daylight_through_a_10_nm_film_percent": 29, "width_of_hyperbolic_range_eV": 0.0, "absorption_of_a_small_sphere_in_water_um2_per_um3": {"400 to 700 nm": 23, "700 to 1350 nm": 4.3}, "mean_interband_ε2_from_800_to_2500_nm": 38}, "structure": {"cell": {"a": 4.369, "c": 8.332}, "sites": [["Ba", "1a", 0, 0, 0], ["Pt", "1b", 0, 0, 0.5], ["Pt", "2h", 0.5, 0.5, 0.1769], ["Ga", "4i", 0, 0.5, 0.3326]], "relaxed_in": "r²SCAN", "starting_structure": "a calculated one from the Alexandria database"}, "ground_state": {"method": "r²SCAN", "program": "dft", "energy_above_hull_meV_per_atom": 47, "magnetic_order": "none"}, "notes_on_the_results": {"notes": ["The free electrons' plasma energy is 5.32 eV (6.0 across c and 3.6 along c). The plasmon is given for light polarised across c, where the crystal conducts best. That polarisation's ε₁ first rises through zero at 6.47 eV, but with an ε₂ of 4.2 that is too damped to count as a plasmon. With such a loss a zero counts only if its width is under a fifth of its energy, and this one's width is 4.17 eV. The lowest zero that is sharp, or has little loss, is the plasmon at 12.64 eV.", "For light polarised across c, the ε₂ of the transitions between bands is already over 1 at 0.3 eV, the lowest energy that is looked at, so no onset is given. A clear window, in which it stays under 1 just above the plasmon, is looked for only where the plasmon lies under 5 eV.", "At 633 nm, depending on the polarisation, it reflects 60% across c and 65% along c, a contrast of 5 points.", "The absorption of a small sphere of it in water has no strong, clear peak between 0.5 and 5 eV, but rises to 76 μm² per μm³ by 5 eV. The sphere's plasmon needs ε₁ near −3.5 and a small ε₂.", "From 3.79 eV to 4.52 eV, ε₁ is negative for one polarisation and positive for another, and that is the widest of several such stretches. But to count as hyperbolic it has to be larger in size than ε₂ in both, and no such range is 0.05 eV wide. Within that stretch it comes nearest at 4.28 eV, where ε is −1.0 + 6.4i across c and 0.56 + 7.3i along c."]}, "run_times": {"this_property": ["r²SCAN single point with independent-particle optics (8 atoms, 384 k-points, 192-point k-mesh for the optics, 129 bands, k·p interpolation between the k-points): 73 s on 4 vCPUs (AMD EPYC)."]}}